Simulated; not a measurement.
{"formula": "Sr3H5At", "space_group": "Cmcm", "property": "band gap", "method": {"name": "HSE06, without phonons or spin–orbit coupling, but for the values that name the coupling", "program": "dft", "known_error": "We have no test against measurement on compounds of At, and in our tests on ten ionic halides to which it gave 4 to 6 eV, HSE06 was 1.1 to 2.6 eV narrower than the measured band gap."}, "notes": ["HSE06's band edges were sought on its k-mesh, at points where the ground state's bands lie at or near their edges, and where its own levels pointed to a narrower gap. So a place that symmetry doesn't fix is usually taken from those bands, and is only rough.", "The change that spin–orbit coupling makes to the gap is from HSE06 made self-consistent with it.", "Coordinates of k are in the reciprocal axes of the conventional cell.", "The remaining notes are on the crystal's structure and ground state.", "Nearly all the compounds of At from which the hull is built are copies of like elements' compounds, so a missing competing phase is likelier than usual.", "Spin–orbit coupling, left out unless a result names it, is strong in At. In our r²SCAN tests it raised four astatides' formation energies by 0.2 eV per At atom, lowered KAtF₄'s by as much, and narrowed the astatides' gaps by up to 0.9 eV."], "structure": {"cell": {"a": 4.114, "b": 13.344, "c": 12.208}, "sites": [["Sr", "4c", 0, 0.0851, 0.25], ["Sr", "8f", 0, 0.3756, 0.0295], ["H", "4a", 0, 0, 0], ["H", "8f", 0, 0.1919, 0.0638], ["H", "8f", 0, 0.4621, 0.6436], ["At", "4c", 0, 0.8154, 0.25]], "relaxed_in": "r²SCAN", "starting_structure": "a guess, made by putting other elements into another crystal's structure, with its cell estimated from like compounds, by learned potentials and a fit to DFT's volumes"}, "values": {"band_gap_eV": 3.22, "gap_type": "indirect", "valence_top_at": "zone-boundary point k = (0, 1, 0)", "conduction_bottom_at": "near k = (0.44, 1, 0)", "least_direct_gap_eV": 3.66, "least_direct_gap_at": "Γ", "band_gap_with_spin_orbit_eV": 3.19, "least_direct_gap_with_spin_orbit_eV": 3.64}, "ground_state": {"method": "r²SCAN", "program": "dft", "energy_above_hull_meV_per_atom": 23, "band_gap_eV": 2.86, "band_gap_with_spin_orbit_eV": 2.85, "magnetic_order": "none"}, "run_times": {"this_property": ["HSE06 single point with band energies, 2 runs (18 atoms, bands at 1 k-point): 9 s (12 k-points) and 33 s (48 k-points) on 16 vCPUs (Intel Xeon).", "HSE06+SOC single point with band energies (18 atoms, 12 k-points, bands at 1 k-point): 3.1 min on 16 vCPUs (Intel Xeon).", "Together these used 61 vCPU-minutes."]}}